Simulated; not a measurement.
{"formula": "SrTiO3", "space_group": "R-3c", "property": "thermal expansion", "method": {"name": "harmonic phonons by finite displacements in r²SCAN", "program": "Our DFT code for the forces and phonopy 4.13 for the interpolation, with our own scripts for the force constants and sums", "known_error": "In our tests of r²SCAN, 11 of 136 crystals with a measured structure had an imaginary mode, and in 7 crystals whose lowest mode was at 20i to 73i cm⁻¹, VASP's lay within 9 cm⁻¹ of it."}, "notes": ["The remaining notes are on the crystal's structure and ground state.", "The gap in r²SCAN is typically 20 to 30% too narrow, by our tests."], "caution": "Some of these results are doubtful; see the notes after them.", "structure": {"cell": {"a": 5.526, "c": 13.518}, "sites": [["Sr", "6a", 0, 0, 0.25], ["Ti", "6b", 0, 0, 0], ["O", "18e", 0.4815, 0, 0.25]], "relaxed_in": "r²SCAN", "starting_structure": "a calculated one from the Open Quantum Materials Database"}, "values": {"mean_linear_expansion_at_300_K_1e-6_per_K": null}, "measured": ["The measured linear thermal expansion is 9.9 × 10⁻⁶/K, on heating from room temperature, by x-ray diffraction, on a single-crystal substrate, for the crystal whose published structure has space group Pm-3m (Sri Gyan et al., arXiv:2211.02033, 2022)."], "ground_state": {"method": "r²SCAN", "program": "our DFT code", "energy_above_hull_meV_per_atom": 0, "magnetic_order": "none"}, "notes_on_the_results": {"notes": ["No expansion was calculated, since the quasi-harmonic approximation needs every phonon to be real.", "There are imaginary modes at 1 of the 4 wavevectors that were calculated. The lowest calculated mode is 91i cm⁻¹ at Γ. It has 67% of its kinetic energy on O and 29% on Ti, and moves the atoms mostly along c. O moves furthest. So the crystal would distort at 0 K, unless zero-point motion prevents it. Heat can make such a structure stable, which harmonic phonons can't show."]}, "run_times": {"this_property": ["Our DFT code, r²SCAN single point, 9 runs (10 atoms, 6×6×6 k-mesh): 9 to 26 s each on 4 vCPUs (AMD EPYC), summing to 3.5 min.", "Our DFT code, r²SCAN single point, 21 runs (20 atoms, 108 k-points): 13 to 22 s each on 16 vCPUs (AMD EPYC), summing to 5.4 min.", "Our DFT code, r²SCAN DFPT permittivity and Born charges with their ground state (10 atoms, 5×5×5 k-mesh, further k-points of its own for the field's response): 7 s on 16 vCPUs (AMD EPYC).", "phonopy, phonon spectrum and thermal properties from given force constants (10 atoms): 2 s on 4 vCPUs (AMD EPYC).", "phonopy, phonon density of states from given force constants (10 atoms): 1 s on 4 vCPUs (AMD EPYC).", "Together these used 1.7 vCPU-hours."]}}